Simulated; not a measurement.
{"formula": "BaCdP2O7", "space_group": "P-1", "property": "large polarons", "method": {"name": "r²SCAN, by Fröhlich's model and Feynman's solution of it, from the band masses, the Born charges and the vibrations at Γ", "program": "dft", "known_error": "In our tests on six simple semiconductors and halides, the electrons' coupling lay within 20% of the value that follows from measurements in five (listed by Devreese, arXiv:cond-mat/0004497) and was half of it in CuCl (whose measured phonon we took from memory), and holes, edges of d or f bands and compounds of Pb, Bi or Po weren't tested."}, "notes": ["Masses are in electron masses, at the polar phonons' energy from each band edge, and α is the Fröhlich coupling. The model leaves out short-range forces, which can trap a carrier whatever its α.", "Here k is in the reciprocal vectors of the cell that is given.", "The remaining notes are on the crystal's structure and ground state.", "The gap in r²SCAN is typically 20 to 30% too narrow, by our tests."], "structure": {"cell": {"a": 5.667, "b": 7.049, "c": 7.655, "alpha": 78.61, "beta": 89.62, "gamma": 86.54}, "sites": [["Ba", "2i", 0.2352, 0.2356, 0.4365], ["Cd", "2i", 0.2116, 0.3471, 0.9008], ["P", "2i", 0.2797, 0.8337, 0.9052], ["P", "2i", 0.2811, 0.7315, 0.2991], ["O", "2i", 0.0657, 0.6082, 0.3141], ["O", "2i", 0.0893, 0.689, 0.892], ["O", "2i", 0.2308, 0.0313, 0.7904], ["O", "2i", 0.2674, 0.8735, 0.1068], ["O", "2i", 0.2739, 0.8584, 0.4371], ["O", "2i", 0.4755, 0.26, 0.1183], ["O", "2i", 0.4913, 0.3972, 0.6906]], "relaxed_in": "r²SCAN", "starting_structure": "a measured one from the Crystallography Open Database"}, "values": {"electron_frohlich_coupling": 3.44, "electron_polaron_binding_meV": 155, "electron_polaron_mass_m_e": 1.2, "hole_frohlich_coupling": 11.8, "hole_polaron_binding_meV": null, "hole_polaron_mass_m_e": null, "mean_longitudinal_polar_phonon_meV": 43}, "ground_state": {"method": "r²SCAN", "program": "dft", "energy_above_hull_meV_per_atom": 0, "magnetic_order": "none"}, "notes_on_the_results": {"notes": ["ε∞ is 2.91 and ε₀ is 9.65, and 1/ε∞ − 1/ε₀, as a mean over directions, is 0.239. The longitudinal polar modes that screen most lie between 17 and 146 meV. One mean stands for them only roughly.", "Electrons, at Γ: the conductivity mass is 0.55, and α uses ⟨√m⟩² = 0.56. Summed over the polar modes, α is 3.44, and with a mean phonon of 43 meV the length √(ħ/2mω) is 12.6 Å. The polaron is bound by 155 meV, and its mass is 1.2.", "Holes, at a point near k = (0.1, −0.4, 0.07): the conductivity mass is 6.6, and α uses ⟨√m⟩² = 6.6. Summed over the polar modes, α is 11.78, and with a mean phonon of 43 meV the length √(ħ/2mω) is 3.7 Å. The polaron is bound by 759 meV, and its mass is 2200. With the band's anisotropy, the coupling adds to the polaron's mass, to first order, as α = 14.36 would in a round band. By direction and band, the masses run from about 2.6 to 19 or more, so one mass stands for them only roughly. The polaron's binding and mass count as no value, since so strongly coupled a carrier may well trap itself and hop, which a large polaron's model doesn't describe.", "Each band within 0.12 eV of an edge is calculated out to 0.4 Å⁻¹ from it, and interpolated smoothly between the calculated directions. The conductivity mass is from the carriers' mean squared speed in those bands, by Boltzmann's weights. Their kT is set to two fifths of the phonons' energy, so that a parabolic band's current would be carried at that energy.", "For the coupling and the range of masses, a band is taken as a parabola in each direction, which understates α and the polaron's mass where it flattens further out. Where it doesn't reach the phonons' energy, the parabola is fitted where it comes nearest to that, and is rough. In the coupling, a split-off band counts by its Boltzmann factor at 300 K, or is left out if it's over 0.04 eV away and flat in some direction. A polaron's mass is the conductivity mass times the factor that Feynman's whole solution gives for the ellipsoid that best fits its band."]}, "run_times": {"this_property": ["r²SCAN DFPT Γ-point phonons, permittivity and Born charges with their ground state (22 atoms, 36 k-points, further k-points of its own for the field's response): 61 s on 16 vCPUs (AMD EPYC).", "r²SCAN single point with band energies, 5 runs (22 atoms, 36 k-points): from 8 s (bands at 8 k-points) to 29 s (bands at 393 k-points) on 16 vCPUs (AMD EPYC), summing to 74 s.", "r²SCAN single point with band energies (22 atoms, 36 k-points, bands at 1 k-point): 15 s on 4 vCPUs (AMD EPYC).", "Together these used 37 vCPU-minutes."]}}